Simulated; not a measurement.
{"property": "migration barrier of a dopant or an impurity", "host": "ZnS", "host_structure": "zinc-blende", "guest": "Hf", "defect": "interstitial Hf", "charge": 2, "unpaired_electrons": 0, "choice_of_charge": "A rough first look in r²SCAN tried the charges +4, +3, +2, +1 and 0. This one was taken as the lowest of those over part of the gap. It needn't be the stable one at a given Fermi level.", "definition": "The highest point of the lowest path that was found on which the guest can travel without end in at least one direction, counted from the defect's lowest form (a form is a relaxed local minimum), at a fixed charge and spin. As for diffusion in equilibrium, the path needn't pass through that form, though a guest that starts there has to get out of it first. The guest may take a host atom's site while that atom stays beside it (within 3.3 Å for the lowest form, unless the path has a lower one, and about 4.7 Å on the way, or 0.3 Å more in the larger cell). It leaves out the energy to form the defect, and any trapping at others.", "method": "Plane-wave PAW DFT in our DFT code, on the host's r²SCAN lattice, with the supercell fixed and all atoms free. Forms were relaxed from many starts and joined by climbing-image elastic bands, in r²SCAN at 420 eV, in 64 sites with 2×2×2 k-points. The search then went on from its low forms and hops in 216 sites with one mean-value k-point. In all it took 112 relaxations and 66 bands in r²SCAN. r²SCAN's barrier is from single points on the deciding structures, at 520 eV with 2×2×2 k-points. HSE06's adds to each of those the change from r²SCAN to HSE06 in the 64-site cell, where both relaxed the forms and the bands. HSE06 had no search of its own. The barrier has no spin polarisation. Single points at 420 eV, with the searches' k-points, then tested the lowest form and the highest saddle against r²SCAN's triplet and, if that lay under 2.5 eV above, against a start with opposite spins. Warnings about magnetism can come from those. A charged cell has a uniform background, and no correction, which would nearly cancel in a barrier. There is no zero-point, thermal, spin–orbit or added dispersion term.", "known_errors": "Against measured barriers of interstitials, r²SCAN missed 13 in covalent semiconductors, mostly silicon, by 0.11 eV on average (at worst 0.75 too low); 5 of H, Li and He in TiO₂, SnO₂ and In₂O₃ by 0.42 eV on average (at worst 1.15 too low); and 10 loosely measured ones, most in nitrides, by 0.43 eV on average (at worst 1.15 too low). HSE06 did about as well. None was of a halogen or in HfO₂, ZrO₂ or Al₂O₃, and a measured barrier can include trapping or be along a harder direction. The search can miss a lower form or path. A second one, with other random starts and twice the effort, moved 3 of 97 barriers by over 0.1 eV. VASP, on the same structures, came within 0.02 eV of 18 r²SCAN barriers of closed-shell defects in hosts with a gap, on average, and 0.11 at worst.", "migration_barrier_eV": {"r2SCAN": 0.76, "HSE06": 0.76}, "r2SCAN_barrier_is_for_travel": "in all three dimensions", "directions": {"about": "These are r²SCAN's as relaxed, and those by extent count from form A. Directions and planes are in the conventional cell, and stand for their equivalents, which together may span more dimensions than one path does. All but the lowest had a lighter search, and so are upper bounds.", "r2SCAN_barriers_by_extent_of_travel_eV": {"in all three dimensions": 0.76}}, "path": {"about": "Structures and energies here are r²SCAN's as relaxed, before the final single points, and energies count from form A. A letter stands for all of a form's copies by symmetry, and a hop may be taken either way. Up to five of the lowest forms are listed, with those on the path. Other atoms than those named may lie well off their sites.", "forms": {"A": {"r2SCAN_energy_eV": 0.0, "is": "Hf between the sites. Nearest to the guest are 3 S at 2.47 Å, 1 Zn at 2.51 Å, 3 Zn at 2.98 to 2.99 Å and 3 S at 3.06 to 3.07 Å."}, "B": {"r2SCAN_energy_eV": 0.07, "is": "Hf on a site of Zn, with a displaced Zn atom 2.6 Å from it. Nearest to the guest are 4 S at 2.44 to 2.56 Å and 1 Zn at 2.63 Å."}, "C": {"r2SCAN_energy_eV": 0.61, "is": "Hf between the sites. Nearest to the guest are 4 S at 2.43 to 2.50 Å and 1 Zn at 2.58 Å."}}, "hops": [{"hop": 1, "between": ["B", "A"], "largest_moves": "Zn by 2.7 Å and Hf by 1.7 Å", "r2SCAN_energies_along_it_eV": [0.07, 0.29, 0.73, 0.56, 0.39, 0.23, 0.07, 0.0]}, {"hop": 2, "between": ["A", "A"], "largest_moves": "Hf by 1.1 Å", "r2SCAN_energies_along_it_eV": [0.0, 0.16, 0.76, 0.15, 0.0], "is_the_highest": true, "its_moments_or_occupations_change_on_the_way": true}], "a_sequence_of_hops_that_repeats": [1, 1, 2], "at_the_highest_saddle": "Nearest to the guest are 1 S at 2.37 Å, 2 Zn at 2.61 Å, 5 S at 2.72 to 2.92 Å and 2 Zn at 2.93 Å."}, "r2SCAN_as_relaxed_by_sites_in_the_supercell_eV": {"64": 0.76, "216": 0.77, "64, for the larger cell's form and saddle": 0.69}, "structures": {"about": "The cells are the host's r²SCAN ones. The atoms are those within 4.5 Å of the guest, in Å from it, as r²SCAN relaxed them. The saddle needn't lie beside the lowest form.", "space_group": "F-43m (216)", "conventional_cell_ang": [[5.389, 0.0, 0.0], [0.0, 5.389, 0.0], [0.0, 0.0, 5.389]], "supercell_ang": [[0.0, -16.167, 0.0], [-16.167, 0.0, 0.0], [0.0, 0.0, -16.167]], "lowest_form": ["Hf 0.00 0.00 0.00", "S 2.33 -0.58 -0.59", "S -0.59 2.33 -0.58", "S -0.59 -0.58 2.33", "Zn 1.45 1.45 1.45", "Zn 1.03 -1.97 -1.98", "Zn -1.99 -1.97 1.03", "Zn -1.98 1.03 -1.98", "S -0.38 -3.01 -0.38", "S -0.38 -0.37 -3.02", "S -3.03 -0.37 -0.38", "Zn 0.98 -1.80 3.70", "Zn 3.69 -1.80 0.99", "Zn -1.81 0.99 3.69", "Zn 3.69 0.99 -1.81", "Zn -1.81 3.70 0.99", "Zn 0.99 3.70 -1.81", "S 2.31 -3.09 2.31"], "highest_saddle": ["Hf 0.00 0.00 0.00", "S 0.00 0.00 2.37", "Zn 1.70 1.70 1.00", "Zn -1.70 -1.70 1.00", "S 2.69 -0.16 -0.39", "S -0.16 2.69 -0.39", "S 0.16 -2.69 -0.39", "S -2.69 0.16 -0.39", "S 0.00 0.00 -2.92", "Zn 1.56 -1.57 -1.92", "Zn -1.57 1.56 -1.92", "Zn 1.42 -1.42 3.74", "Zn -1.42 1.42 3.74", "Zn 4.10 -1.45 1.02", "Zn 1.45 -4.10 1.02", "Zn -1.45 4.10 1.02", "Zn -4.10 1.45 1.02"]}, "warnings_in_any_run_including_those_set_aside": {"cutoff_below_recommended": "The cutoff of 420 eV is below the recommended 500 eV.", "changed_orbitals": "An atom's p, d or f electrons moved to other orbitals or atoms between two SCF runs.", "neb_electronic_states": "The barrier may be based on energies from two different electronic states.", "neb_end_point": "The first end point is at least 0.556 eV higher than another geometry on the same side of the energy maximum, so the barrier from this end point is underestimated.", "lost_moment": "An atom or the cell lost its initial magnetic moment."}, "run_times": ["a first look at one charge, with several r²SCAN relaxations side by side, in our DFT code (65 atoms): 951 s on 16 vCPUs (AMD EPYC).", "a stretch of the search, which is many r²SCAN relaxations and elastic bands, in our DFT code, 5 runs (65 to 217 atoms): 2,133 to 6,629 s each on 16 vCPUs (AMD EPYC).", "r²SCAN single point, in our DFT code, 2 runs (65 atoms): 45 to 72 s each on 16 vCPUs (AMD EPYC).", "r²SCAN single point, at the higher cutoff and on the finer mesh, in our DFT code, 4 runs (217 atoms): 311 to 346 s each on 16 vCPUs (AMD EPYC).", "relaxations in r²SCAN and then in HSE06, in our DFT code, 2 runs (65 atoms): 168 to 205 s each on 16 vCPUs (AMD EPYC).", "elastic bands in r²SCAN and then in HSE06, with their ends' relaxations, in our DFT code, 2 runs (65 atoms): 1,126 to 1,409 s each on 16 vCPUs (AMD EPYC).", "HSE06 single point, in our DFT code (65 atoms): 153 s on 16 vCPUs (AMD EPYC).", "r²SCAN single points that test a closed shell against spin-polarised states, in our DFT code (217 atoms): 1,052 s on 16 vCPUs (AMD EPYC).", "r²SCAN and HSE06 single points that test a closed shell against spin-polarised states, in our DFT code, 2 runs (65 atoms): 860 to 1,045 s each on 16 vCPUs (AMD EPYC)."]}